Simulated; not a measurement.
{"formula": "BaInSn2", "space_group": "Pnma", "property": "Mössbauer parameters", "of": {"nucleus": "119Sn"}, "method": {"name": "r²SCAN", "program": "dft", "known_error": "In our tests its isomer shifts missed 27 measured ones by 0.12 mm/s on average, and its splittings were typically a quarter off, and too large for tin(II)."}, "notes": ["The parameters are for atoms at rest. Velocities are for the γ ray of 23.87 keV. The splitting has the sign of eQVzz, for the excited level's tabulated quadrupole moment Q of −132 mb (Stone, IAEA, INDC(NDS)-0833, 2021). A site's number counts its element's sites in the structure's order.", "The isomer shift is against CaSnO₃ or SnO₂, from the density at the nucleus by a straight line that is fitted to the measured shifts of 27 sites. How well it ranks similar crystals hasn't been tested.", "Spin–orbit coupling is left out, which can move the gradients at and beside In and Sn. In our tests it moved some heavy elements' by next to nothing, and Bi's in Bi₂Se₃ by over half.", "Where the asymmetry is near 1, the signs and Vzz's axis say little.", "The remaining notes are on the crystal's structure and ground state.", "r²SCAN puts grey tin, the reference for Sn, about 0.1 eV per atom too far below white tin, the metal (against the real difference in Mehl et al., arXiv:2010.07168). So a metal's formation energy can be about 0.1 eV too high for each Sn atom, as our fit to measured intermetallics also finds, with a wide scatter. That changes its energy above the hull only where elemental Sn is a competing phase."], "structure": {"cell": {"a": 7.834, "b": 5.378, "c": 12.683}, "sites": [["Ba", "4c", 0.1465, 0.25, 0.1468], ["In", "4c", 0.1502, 0.25, 0.4244], ["Sn", "4c", 0.0353, 0.25, 0.6487], ["Sn", "4c", 0.1641, 0.25, 0.8646]], "relaxed_in": "r²SCAN", "starting_structure": "a calculated one from the Alexandria database"}, "values": {"sites": {"Sn1": {"isomer_shift_mm_per_s": 2.17, "quadrupole_splitting_mm_per_s": -0.35, "Vzz_1e21_V_per_m2": 4.19, "asymmetry": 0.09, "Vzz_axis": "towards a neighbouring Sn"}, "Sn2": {"isomer_shift_mm_per_s": 2.32, "quadrupole_splitting_mm_per_s": 0.38, "Vzz_1e21_V_per_m2": -3.97, "asymmetry": 0.95, "Vzz_axis": "at 42° to its shortest bond (to Sn)"}}, "mean_isomer_shift_mm_per_s": 2.24}, "ground_state": {"method": "r²SCAN", "program": "dft", "energy_above_hull_meV_per_atom": 57, "magnetic_order": "none"}, "notes_on_the_results": {"notes": ["At Sn2, a coarser mesh of k-points changes the quadrupole splitting by 0.02 mm/s.", "By Löwdin's projections, Sn1's valence shell holds 1.37 s and 2.67 p electrons, of which the p orbital along the axis of Vzz holds 0.83 electrons, and the two across it 0.92 each on average; Sn2's valence shell holds 1.44 s and 2.69 p electrons, of which the p orbital along the axis of Vzz holds 0.95 electrons, and the two across it 0.87 each on average. These counts move charge from anions to cations, so they compare only between sites with like neighbours, and to about 0.03 electron. In our tests an imbalance of under 0.2 electron followed the gradient poorly. In a few test crystals an s electron was worth about +3.6 mm/s of shift, and a p electron −0.4."]}, "run_times": {"this_property": ["r²SCAN single point with electric field gradients, 2 runs (16 atoms): 14 s (168 k-points) and 27 s (360 k-points) on 16 vCPUs (AMD EPYC).", "r²SCAN single point (16 atoms, 168 k-points): 20 s on 16 vCPUs (AMD EPYC).", "Together these used 16 vCPU-minutes."]}}